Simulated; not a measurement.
{"formula": "CeTh3N4", "space_group": "Cmmm", "property": "relaxed structure and formation energy", "method": {"name": "r²SCAN", "program": "our DFT code", "known_error": "On compounds other than oxides and halides in our tests, it missed measured formation enthalpies by 0.06 eV per atom and volumes by 1.6% on average. Its competing phases and elements may have used any of our builds. Put on one zero, their energies agreed within 0.13 meV per atom in nine of ten, but about one magnetic run in fifty ended in another state."}, "notes": ["A learned potential took the relaxation's first steps, and DFT finished it. No distortion of lower symmetry was looked for, except any that an order of spins or orbitals brings, so the crystal may be unstable against one.", "The values with spin–orbit coupling rest on a further run, with no atom moved and the spins started along c. All the others leave it out. In our tests on ThN and ThTe, the coupling raised the formation energy by 0.01 eV per atom in our DFT code, but by 0.06 and 0.03 in VASP.", "The hull is built from a list of measured and predicted phases of these elements, in the same method. Most of those were relaxed by a learned potential and then loosely by DFT, which in a few left the potential's cell as it was.", "In our tests the cohesive energies of Th to Cm missed by up to 1 eV per atom.", "The states at the Fermi level are averaged over about 0.1 eV.", "A label such as Th1 counts that element's sites, in the structure's order.", "The formation energy is relative to fcc Ce, fcc Th and N₂ molecules.", "Our list of phases has no other structure of this formula, so none was compared.", "r²SCAN leaves the 4f electron of trivalent Ce at the Fermi level, which can make an insulator a metal. A partly filled 4f shell has several states in r²SCAN, and a calculation can end in one that is up to 0.1 eV per atom above the lowest.", "Thorium has no stable isotope, so this crystal is radioactive.", "r²SCAN can give a metal moments that are too large, or that the real one lacks, and can choose the wrong order.", "The moment on Ce is the spin alone, without the orbital moment, which opposes the spin and is usually larger."], "structure": {"cell": {"a": 7.287, "b": 10.312, "c": 3.652}, "sites": [["Ce", "2a", 0, 0, 0], ["Th", "2b", 0.5, 0, 0], ["Th", "4f", 0.25, 0.25, 0.5], ["N", "4h", 0.2554, 0, 0.5], ["N", "4i", 0, 0.2524, 0]], "relaxed_in": "r²SCAN", "before_relaxation": {"source": "a calculated one from the Alexandria database", "space_group": "Cmmm", "cell": {"a": 7.291, "b": 10.308, "c": 3.634}, "sites": [["Ce", "2a", 0, 0, 0], ["Th", "2b", 0.5, 0, 0], ["Th", "4f", 0.25, 0.25, 0.5], ["N", "4h", 0.2485, 0, 0.5], ["N", "4i", 0, 0.2494, 0]]}}, "values": {"formation_energy_eV_per_atom": -1.735, "energy_above_hull_meV_per_atom": 1, "cohesive_energy_eV_per_atom": 6.85, "band_gap_eV": 0.0, "states_at_fermi_level_per_eV_per_atom": 0.47, "unenhanced_sommerfeld_coefficient_mJ_per_K2_per_mol_of_atoms": 1.1, "density_g_per_cm3": 10.8, "volume_Å3_per_atom": 17.15, "magnetic_order": "antiferromagnetic", "kind_of_order_is_decided_in_this_method": true, "net_moment_μB_per_formula_unit": 0.0, "formation_energy_with_spin_orbit_eV_per_atom": -1.732, "band_gap_with_spin_orbit_eV": 0.0, "states_at_fermi_level_with_spin_orbit_per_eV_per_atom": 0.47, "dimensions_of_bonding": 3, "is_polar": false, "nearest_neighbours_Å": {"Th–N": 2.55, "Ce–N": 2.6}, "neighbours": {"Ce": "6 N (2 at 2.60 and 4 at 2.61 Å), 10 Th (2 at 3.64 and 8 at 3.65 Å) and 2 Ce at 3.65 Å [CeN₆ octahedron]", "Th1": "6 N at 2.55 Å, 2 Ce at 3.64 Å and 10 Th at 3.65 Å [ThN₆ octahedron]", "Th2": "6 N at 2.58 Å, 8 Th (2 at 3.64 and 6 at 3.65 Å) and 4 Ce at 3.65 Å [ThN₆ octahedron]", "N1": "4 Th (2 at 2.55 and 2 at 2.58 Å) and 2 Ce at 2.61 Å", "N2": "5 Th (1 at 2.55 and 4 at 2.58 Å) and 1 Ce at 2.60 Å"}, "lowest_mixture_of_other_formulas": [{"formula": "CeTh2N3", "space_group": "C2/c", "share_of_atoms": 0.5, "formation_energy_eV_per_atom": -1.738, "structure_is_from": "Alexandria"}, {"formula": "CeTh5N6", "space_group": "C2/m", "share_of_atoms": 0.5, "formation_energy_eV_per_atom": -1.735, "structure_is_from": "Alexandria"}], "energy_above_that_mixture_meV_per_atom": 1}, "notes_on_the_results": {"notes": ["Through its 6 N, Ce shares edges with 2 Ce and 10 Th, and corners with 6 Th. Through its 6 N, Th1 shares edges with 2 Ce and 10 Th, and corners with 6 Ce. Through its 6 N, Th2 shares edges with 4 Ce and 8 Th, and corners with 6 Th (Th–N–Th 178 to 179°).", "The relaxed crystal is itself among the listed phases, one from Alexandria."]}, "run_times": {"relaxation_and_ground_state": ["The learned potential PET-MAD, first guess at the structure, which DFT may not use (8 atoms): 12 s on 4 vCPUs (Intel Xeon).", "Our DFT code, r²SCAN single point, 8 runs (8 atoms): from 11 s (240 k-points, light settings) to 29 s (240 k-points, spin-polarised, light settings) on 4 vCPUs (Intel Xeon), summing to 2.7 min.", "Our DFT code, r²SCAN single point, 10 runs (spin-polarised): from 10 s to 60 s (both of those: 16 atoms, 120 k-points, light settings) on 16 vCPUs, summing to 4.7 min.", "Our DFT code, r²SCAN relaxation (8 atoms, 250 k-points, spin-polarised, 6 steps): 18 s on 16 vCPUs (Intel Xeon).", "Our DFT code, r²SCAN single point with band energies (16 atoms, 7×7×7 k-mesh, bands at 153 k-points, spin-polarised): 49 s on 16 vCPUs (Intel Xeon).", "Our DFT code, r²SCAN single point with density of states (16 atoms, 4×4×4 k-mesh, 8×8×8 k-mesh for the density of states, spin-polarised): 17 s on 16 vCPUs (AMD EPYC).", "Our DFT code, r²SCAN+SOC single point with density of states (16 atoms, 4×4×4 k-mesh, 8×8×8 k-mesh for the density of states): 75 s on 16 vCPUs (Intel Xeon).", "Together these used 2.2 vCPU-hours."]}}